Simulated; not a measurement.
{"formula": "Rb6BaBr8", "space_group": "Fm-3m", "property": "Bader charges", "method": {"name": "r²SCAN+rVV10, with Bader's analysis of the density", "program": "our DFT code", "known_error": "In our tests on over 100 crystals, our DFT code's and VASP's mean charges of an element differed by 0.01 e in the median, and by about 0.3 e at most, in perchlorates, where our DFT code's match a calculation with all the electrons."}, "notes": ["A Bader charge is not an oxidation state: in a salt it's usually smaller, and in an alloy it also counts how the atoms share the space.", "Our own script averages the atoms' charges, and gives any maximum of the density on a bond between two like atoms of a non-metal or metalloid to those atoms.", "The remaining notes are on the crystal's structure and ground state.", "The gap of a halide in r²SCAN+rVV10 is typically 25 to 35% too narrow, by our tests."], "values": {"mean_charges_e": {"Rb": 0.84, "Ba": 1.54, "Br": -0.82}, "mean_basin_volumes_Å3": {"Rb": 29.8, "Ba": 28.0, "Br": 47.7}}, "structure": {"cell": {"a": 13.718}, "sites": [["Rb", "24d", 0, 0.25, 0.25], ["Ba", "4a", 0, 0, 0], ["Br", "8c", 0.25, 0.25, 0.25], ["Br", "24e", 0.233, 0, 0]], "relaxed_in": "r²SCAN+rVV10", "starting_structure": "a calculated one from the Alexandria database"}, "ground_state": {"method": "r²SCAN+rVV10", "program": "our DFT code", "energy_above_hull_meV_per_atom": 37, "magnetic_order": "none"}, "notes_on_the_results": {"notes": ["The basins leave out 9% of the cell, where the density is under 0.001 electrons per bohr³."]}, "run_times": {"this_property": ["Our DFT code, r²SCAN+rVV10 single point with Bader charges (15 atoms, 4×4×4 k-mesh): 57 s on 4 vCPUs (Intel Xeon)."]}}